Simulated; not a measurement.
{"formula": "Cs2HgPu3O12", "space_group": "C2/m", "property": "band gap", "method": {"name": "HSE06, without phonons or spin–orbit coupling", "program": "dft", "known_error": "We have no test on such magnets, and in our tests on four magnetic dioxides of actinides HSE06 missed the measured gap by 0.3 eV on average."}, "notes": ["The least direct gap is taken within one spin.", "Spin–orbit coupling, which is left out, splits a partly filled f shell, and may change this gap markedly.", "Coordinates of k are in the reciprocal axes of the conventional cell.", "The remaining notes are on the crystal's structure and ground state.", "A partly filled 5f shell has several states in r²SCAN, and a calculation can end in one that is up to 0.1 eV per atom above the lowest, with another gap and another ranking of the magnetic orders. An order of the 5f electrons can distort a crystal far more here than it really does: in our tests it strained a cubic one by 3.5%.", "r²SCAN puts the filled 5f levels of plutonium too high and the empty ones too low, so the real gap may be much wider than r²SCAN's, as it was by 1.5 to 2 eV in our tests of three dioxides.", "r²SCAN can choose the wrong magnetic order, or give one to a crystal that really has none."], "caution": "The crystal's structure or ground state is in some doubt; see the notes after the results.", "values": {"band_gap_eV": 2.39, "gap_type": "indirect", "valence_top_at": "zone-boundary point k = (0, 0, 0.5)", "conduction_bottom_at": "zone-boundary point k = (1, 0, −0.5)", "least_direct_gap_eV": 2.61, "least_direct_gap_at": "zone-boundary point k = (0.5, 0.5, 0)", "band_gap_with_spin_orbit_eV": null}, "structure": {"cell": {"a": 12.722, "b": 7.979, "c": 7.596, "beta": 122.16}, "sites": [["Cs", "4i", 0.3928, 0, 0.6357], ["Hg", "2a", 0, 0, 0], ["Pu", "2c", 0, 0, 0.5], ["Pu", "4e", 0.25, 0.25, 0], ["O", "4i", 0.1039, 0, 0.4083], ["O", "4i", 0.3067, 0, 0.0248], ["O", "8j", 0.1059, 0.211, 0.7127], ["O", "8j", 0.1496, 0.1954, 0.1081]], "relaxed_in": "r²SCAN", "starting_structure": "a calculated one from the Alexandria database"}, "ground_state": {"method": "r²SCAN", "program": "dft", "energy_above_hull_meV_per_atom": 46, "band_gap_eV": 1.01, "band_gap_with_spin_orbit_eV": 0.83, "magnetic_order": "ferrimagnetic", "kind_of_order_is_decided_in_this_method": false}, "notes_on_the_results": {"notes": ["Both edges belong to the majority spin.", "HSE06 with spin–orbit coupling isn't set up here for magnets. The change that the coupling makes in r²SCAN would leave a gap of 2.21 eV, but what it does to this partly filled shell there needn't hold in HSE06.", "The remaining notes are on the crystal's structure and ground state.", "The crystal's relaxation began in space group R-3m with 18 atoms in the primitive cell, and didn't keep that symmetry.", "The ground state's moments on plutonium are the spins alone, without the orbital moments that spin–orbit coupling brings. The real moments on plutonium, and their order, may be quite different, or they may vanish.", "The magnetic order is undecided, since the lowest states are too close to rank with confidence.", "The gap depends on the order: in r²SCAN and on the same k-points, another state, with opposed spins and no net moment, has a gap that is 0.14 eV wider."]}, "run_times": {"this_property": ["HSE06 single point with band energies, 2 runs (18 atoms, 3×3×3 k-mesh, bands at 9 k-points, spin-polarised): 35 to 83 min each on 16 vCPUs (Intel Xeon).", "PBEsol+U single point, 2 runs (18 atoms, 12 k-points, spin-polarised): 44 s to 8.0 min each on 4 vCPUs (Intel Xeon).", "PBEsol+U search for the lowest filling of the orbitals (18 atoms, 12 k-points, spin-polarised, light settings): 10 min on 4 vCPUs (Intel Xeon).", "Together these used 33 vCPU-hours."]}}